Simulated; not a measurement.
{"what": "The passage of one Se atom through monolayer 1H-WSe₂ with one Se vacancy in the upper face.", "series": ["Non-metal atoms through monolayer 1H-WSe₂ with one Se vacancy in the upper face (the atom changes)", "Se atoms through openings in monolayer 1H-WSe₂ (the opening changes)", "Se atoms through sheets with one chalcogen vacancy in the upper face (the sheet changes)"], "method": "Plane-wave PAW DFT in VASP 6.6.1, with Gaussian smearing of 0.01 eV, and a correction of the energy for the cell's dipole. Structures, and every value that names no other method, are from r²SCAN+rVV10 on Γ alone, at its own lattice constant. Structures, paths and vibrations are on quicker settings (450 eV, coarser grids and softer datasets), and the values under energies are single points at 500 eV. At each minimum and top the next lower total moment was tried too. So was the next higher, if the free guest and the empty sheet have that much, if moments were opposed, or if the gap for turning a spin was under 1.2 eV. Where a low-lying state had two or more unpaired electrons on separate atoms, one start with those opposed was tried as well. The values of HSE06+D3(BJ), rev-vdW-DF2, RPBE+D3(0) are single points at those structures, from r²SCAN+rVV10's lowest spin state and any of another total within 0.4 eV, and not their own minima or saddles. D3 is added by the library dftd3, with no three-body term. Each value under energies includes the change that r²SCAN+rVV10 gave on a shifted 2×2 k-mesh. The periodic cell is neutral, with one guest, and the sheet free-standing, with no substrate or field. Spin is collinear, with no spin–orbit coupling. Energies are static, with no zero-point or thermal terms, except where they say so.", "search": "The learned potential PET-MAD-S 1.6 proposed the structures: it dropped the atom on up to ten spots of each face (or of one, where they're alike) and put it at 16 random places in the sheet, all within 2.5 Å of the defect's middle, and relaxed 14 ways through, of which 3 had their minima relaxed in DFT. The minima and tops given here were then relaxed in r²SCAN+rVV10, with every atom free and the cell fixed, by our own optimiser. A hop's images were roughly relaxed across it, each with a spring to its proposed place, and its saddle was then converged with no spring. A saddle's order was tested only in the guest's own vibrations. The atom was also dropped into the widest channel in r²SCAN+rVV10 itself, and straight over the potential's best landing if that lay within the sheet and no other drop had reached it. The path is the lowest over all those hops, which may be joined through copies by symmetry. Hops that looked far lower than the highest weren't climbed. No path was tried on which the atom stays behind in place of one of the sheet's, or carries one away, so a lower route may exist.", "lab_check": "This kind missed its only measured barrier: r²SCAN+rVV10 gives 4.2 eV for H through flat graphene, four times the 1.0 eV that one lab infers for it (Sun et al., arXiv:1912.09220), perhaps of another process. H's binding to graphene is within 3% of a value inferred from its lifetime on graphite, and Si's bond in graphene's vacancy within 4% of its imaged length. Six of seven observed sites or moments are right. The exception is H on h-BN, which is seen on B in a thin film, and here rests unbonded. Nothing is checked for the chalcogenides, or for a barrier at a defect.", "known_errors": "The search can miss a lower path or minimum. Two random cases that were searched again, harder and from another seed, gave the same within 1 meV, which is too few to say how often. The cell's size is still untested for atoms. The other functionals are at the main one's lattice constant, so part of their spread is strain. In graphene and h-BN, RPBE gains about 0.8 eV for each Å by which the sheet's bonds lengthen in all, which can be most of a low barrier, and rev-vdW-DF2 a third of that. ", "definitions": "A minimum counts if the guest has pulled none of the sheet's atoms from its place and lies within 3.3 Å of the defect's axis, or else only where no other was found. A landing is the lowest such one that an atom dropped from that side relaxed into, which can lie within the sheet, or any lower one on the paths at over 2.2 Å from the middle on that side, if the way from there has the same top. A barrier is the path's top over that landing, so it leaves out the energy to get away again afterwards. The binding energy is the free atom's and the empty sheet's, less that of the deepest minimum that counts, which needn't lie on the path. A height is over the sheet's middle plane, as that lies about the atom.", "empty_sheet": {"cell": "W27Se53", "lattice_constant_A": 3.304, "faces_are_alike": false, "widest_straight_channel_radius_to_the_nuclei_A": 1.82, "cell_moment_muB": 0, "gap_between_the_cells_levels_at_Γ_eV": {"r²SCAN+rVV10": 1.35, "HSE06+D3(BJ)": 1.74}, "about": "It was relaxed from the lowest form that an earlier search, in our DFT code, had found from starts near the plain cut. One whose atoms have hopped to other sites could be lower.", "largest_move_as_the_opening_relaxed_A": 0.2}, "free_atom_moment_muB": {"r²SCAN+rVV10": 2.0, "HSE06+D3(BJ)": 2.0, "rev-vdW-DF2": 2.0, "RPBE+D3(0)": 2.0}, "outcome": "In r²SCAN+rVV10 the top lies 1.5 eV over the free atom, so a landed atom leaves the sheet more easily than it passes, unless leaving has as high a barrier, which wasn't calculated. The guest is one of the sheet's own elements, so it can fill an empty site, or change places with one of the sheet's atoms. Only its own passage was searched, and such an exchange may be far easier, so no rate is given. On this very path the guest pushes a like atom out of the lower face, and the highest point that was calculated before that lies only 6.7 eV over the landing, in r²SCAN+rVV10 on the quicker settings. So the element probably gets through far more easily than the barrier suggests, which is only that for the same atom to come out.", "energies": {"barrier_from_above_eV": {"r²SCAN+rVV10": 7.12, "HSE06+D3(BJ)": 7.56, "rev-vdW-DF2": 6.67, "RPBE+D3(0)": 6.55}, "barrier_from_below_eV": {"r²SCAN+rVV10": 2.79, "HSE06+D3(BJ)": 2.8, "rev-vdW-DF2": 2.47, "RPBE+D3(0)": 2.64}, "binding_energy_eV": {"r²SCAN+rVV10": 5.58, "HSE06+D3(BJ)": 6.16, "rev-vdW-DF2": 5.6, "RPBE+D3(0)": 5.2}, "top_over_the_free_atom_eV": {"r²SCAN+rVV10": 1.54, "HSE06+D3(BJ)": 1.4, "rev-vdW-DF2": 1.07, "RPBE+D3(0)": 1.35}, "deepest_minimum_over_an_adatom_on_the_perfect_sheet_eV": {"r²SCAN+rVV10": -4.32, "HSE06+D3(BJ)": -4.75, "rev-vdW-DF2": -4.17, "RPBE+D3(0)": -3.87}, "top_over_an_adatom_on_the_perfect_sheet_eV": {"r²SCAN+rVV10": 2.8, "HSE06+D3(BJ)": 2.81, "rev-vdW-DF2": 2.51, "RPBE+D3(0)": 2.68}}, "agreement": {"barrier_from_above": "The 4 functionals span 1.01 eV (14% of r²SCAN+rVV10's value), and agree on the sign.", "binding_energy": "The 4 functionals span 0.96 eV (17% of r²SCAN+rVV10's value), and agree on the sign.", "top_over_the_free_atom": "The 4 functionals span 0.47 eV (31% of r²SCAN+rVV10's value), and agree on the sign."}, "the_guest's_vibrations_per_cm": {"about": "Harmonic, and negative where imaginary. The sheet is held still, so the top's lowest, which is taken as the one along the path, can be real. Those under about 100, or 200 for H, are within the noise.", "at_the_landing_from_above": [199, 201, 229], "at_the_top": [75, 128, 248]}, "what_zero_point_energy_would_add_to_the_barrier_eV": -0.02, "landing_from_above": {"height_A": 1.66, "nearest_neighbours_A": {"W": [2.53, 2.53, 2.53]}, "moment_in_the_guest's_paw_sphere_muB": 0.0, "guest_bader_charge_e": -0.56, "largest_move_of_a_sheet_atom_A": 0.21, "cell_moment_muB": 0, "gap_between_the_cells_levels_at_Γ_eV": {"r²SCAN+rVV10": 1.68, "HSE06+D3(BJ)": 2.03}}, "landing_from_below": {"height_A": -3.94, "nearest_neighbours_A": {"Se": [2.25]}, "moment_in_the_guest's_paw_sphere_muB": 0.0, "guest_bader_charge_e": -0.3, "largest_move_of_a_sheet_atom_A": 0.14, "cell_moment_muB": 0, "gap_between_the_cells_levels_at_Γ_eV": {"r²SCAN+rVV10": 1.24, "HSE06+D3(BJ)": 1.65}}, "top_of_the_path": {"height_A": -2.68, "nearest_neighbours_A": {"Se": [2.29], "W": [2.67]}, "moment_in_the_guest's_paw_sphere_muB": 0.0, "guest_bader_charge_e": -0.29, "largest_move_of_a_sheet_atom_A": 1.47, "sheet_bonds_opened": ["Se–W from 2.50 to 3.18 Å", "Se–W from 2.50 to 3.82 Å"], "cell_moment_muB": 0, "gap_between_the_cells_levels_at_Γ_eV": {"r²SCAN+rVV10": 0.44, "HSE06+D3(BJ)": 0.85}, "energy_of_deforming_the_sheet_alone_eV": 4.56}, "path": {"about": "From above to below, in r²SCAN+rVV10 on the quicker settings and the coarser mesh. Energies count from the landing from above, and the images' include the smearing's entropy. Images are only roughly relaxed, on springs, and can lie a few per cent over a saddle. Of two humps in a hop that mirror each other only one was climbed.", "steps": [{"minimum_eV": 0.0, "height_A": 1.66, "nearest_neighbours_A": {"W": [2.53, 2.53, 2.53]}}, {"hop": "climbed", "top_eV": 6.74, "images_height_A": [1.66, 1.34, 0.96, 0.42, -0.17, -0.7, -0.98, -1.36, -1.63, -1.7], "images_eV": [0.0, 0.85, 3.65, 5.74, 6.6, 6.57, 6.74, 5.77, 4.55, 4.36], "images_cell_moment_muB": [0.0, 0.0, 0.0, 0.0, 0.0, 0.0, 0.0, 0.0, 0.0, 0.0]}, {"minimum_eV": 4.36, "height_A": -1.7, "nearest_neighbours_A": {"Se": [2.25], "W": [2.47, 2.47, 2.47]}}, {"hop": "climbed", "top_eV": 7.15, "images_height_A": [-1.7, -1.73, -1.88, -2.13, -2.22, -2.26, -2.46, -2.68, -2.82, -3.07, -3.47, -3.76, -3.87, -3.9, -3.94], "images_eV": [4.36, 4.48, 4.92, 5.68, 6.59, 6.73, 6.94, 7.15, 6.93, 6.73, 6.55, 5.58, 4.82, 4.46, 4.37], "images_cell_moment_muB": [0.0, 0.0, 0.0, 0.0, 0.0, 0.0, 0.0, 0.0, 0.0, 0.0, 0.0, 0.0, 0.0, 0.0, 0.0]}, {"minimum_eV": 4.37, "height_A": -3.94, "nearest_neighbours_A": {"Se": [2.25]}}], "crosses_this_far_from_the_axis_A": 0.0, "higher_paths_tops_eV": [8.23, 8.62]}, "structures": {"about": "Cartesian positions in Å, from r²SCAN+rVV10, of the guest and then of 24 of the sheet's atoms about its way.", "cell": [[14.869, 8.585, 0.0], [-14.869, 8.585, 0.0], [0.0, 0.0, 17.0]], "empty": ["W 3.27 -1.89 -0.04", "W 1.53 0.89 -0.10", "Se 3.18 0.00 1.61", "Se 3.29 0.02 -1.70", "Se -4.94 2.85 1.68", "W -1.53 0.89 -0.10", "Se 0.00 0.00 -1.87", "W -3.29 3.79 0.00", "Se -1.59 2.75 1.61", "Se -1.66 2.84 -1.70", "W 0.00 3.77 -0.04", "Se 1.59 2.75 1.61", "Se 1.66 2.84 -1.70", "Se 0.00 5.67 1.66", "W 3.29 3.79 0.00", "W -3.27 -1.89 -0.04", "Se -1.59 -2.76 1.61", "Se -1.62 -2.86 -1.70", "W 0.00 -1.77 -0.10", "Se 1.59 -2.76 1.61", "Se 1.62 -2.86 -1.70", "W -4.93 0.96 0.00", "Se -3.18 0.00 1.61", "Se -3.29 0.02 -1.70"], "landing_from_above": ["Se 0.00 0.00 1.66", "W 3.30 -1.91 0.00", "W 1.65 0.95 0.00", "Se 3.30 0.00 1.66", "Se 3.30 0.00 -1.66", "Se -4.96 2.86 1.66", "W -1.65 0.95 0.00", "Se 0.00 0.00 -1.66", "W -3.30 3.82 0.00", "Se -1.65 2.86 1.66", "Se -1.65 2.86 -1.66", "W 0.00 3.82 0.00", "Se 1.65 2.86 1.66", "Se 1.65 2.86 -1.66", "Se 0.00 5.72 1.66", "W 3.30 3.82 0.00", "W -3.30 -1.91 0.00", "Se -1.65 -2.86 1.66", "Se -1.65 -2.86 -1.66", "W 0.00 -1.91 0.00", "Se 1.65 -2.86 1.66", "Se 1.65 -2.86 -1.66", "W -4.96 0.95 0.00", "Se -3.30 0.00 1.66", "Se -3.30 0.00 -1.66"], "landing_from_below": ["Se 0.00 0.00 -3.98", "W 3.26 -1.88 -0.03", "W 1.59 0.92 -0.09", "Se 3.20 0.00 1.63", "Se 3.30 0.02 -1.70", "Se -4.94 2.85 1.67", "W -1.59 0.92 -0.09", "Se 0.00 0.00 -1.73", "W -3.29 3.80 0.00", "Se -1.60 2.78 1.63", "Se -1.67 2.84 -1.70", "W 0.00 3.77 -0.03", "Se 1.60 2.78 1.63", "Se 1.67 2.84 -1.70", "Se 0.00 5.67 1.65", "W 3.29 3.80 0.00", "W -3.26 -1.88 -0.03", "Se -1.60 -2.78 1.63", "Se -1.63 -2.87 -1.70", "W 0.00 -1.84 -0.09", "Se 1.60 -2.78 1.63", "Se 1.63 -2.87 -1.70", "W -4.93 0.95 0.00", "Se -3.20 0.00 1.63", "Se -3.30 0.02 -1.70"], "top_of_the_path": ["Se -0.58 1.01 -2.81", "W 3.31 -1.91 -0.07", "W 1.39 0.82 -0.31", "Se 3.05 0.04 1.48", "Se 3.32 0.01 -1.75", "Se -4.95 2.84 1.74", "W -1.53 1.01 -0.32", "Se 0.57 -0.98 -2.81", "W -3.37 3.86 0.06", "Se -1.60 2.75 1.54", "Se -1.79 3.10 -1.71", "W -0.02 3.84 -0.08", "Se 1.54 2.65 1.48", "Se 1.66 2.89 -1.75", "Se 0.00 5.66 1.70", "W 3.29 3.80 -0.01", "W -3.25 -1.86 -0.13", "Se -1.52 -2.67 1.49", "Se -1.63 -2.94 -1.76", "W 0.10 -1.80 -0.31", "Se 1.57 -2.74 1.54", "Se 1.78 -3.07 -1.71", "W -4.95 0.99 0.01", "Se -3.09 0.04 1.49", "Se -3.37 0.09 -1.77"]}, "run_times": ["r²SCAN+rVV10 relaxations of the perfect sheet's unit in VASP, at eight lattice constants (3 atoms): 619 s on 32 vCPUs (AMD EPYC).", "r²SCAN+rVV10 relaxation in VASP, with any trials of other spin states, 11 runs (80 to 81 atoms): 667 to 7,963 s each on 32 vCPUs (AMD EPYC, Intel Xeon).", "a search for resting places and paths, by the learned potential PET-MAD-S 1.6 (81 atoms): 1,834 s on 8 vCPUs (AMD EPYC).", "r²SCAN+rVV10 relaxation of one image across its path, in VASP, 82 runs (81 atoms): 1,073 to 15,104 s each on 16 vCPUs (AMD EPYC, Intel Xeon).", "r²SCAN+rVV10 search for a saddle in VASP, with the guest's vibrations and any trials of other spin states there, 5 runs (81 atoms): 1,832 to 18,311 s each on 32 vCPUs (AMD EPYC, Intel Xeon).", "r²SCAN+rVV10 search for the lowest crossing of two spin states, in VASP, 6 runs (81 atoms): 4,030 to 14,521 s each on 32 vCPUs (AMD EPYC, Intel Xeon).", "single points in VASP, with any trials of other spin states, by r²SCAN+rVV10, rev-vdW-DF2, RPBE+D3(0), 5 runs (1 to 81 atoms): 692 to 13,805 s each on 16 vCPUs (AMD EPYC).", "single points in VASP, with any trials of other spin states, by r²SCAN+rVV10, HSE06+D3(BJ), 4 runs (80 to 81 atoms): 3,101 to 7,501 s each on 32 vCPUs (AMD EPYC, Intel Xeon).", "single points in VASP, with any trials of other spin states, by r²SCAN+rVV10 (80 atoms): 3,431 s on 16 vCPUs (Intel Xeon).", "the guest's vibrations by finite differences, in r²SCAN+rVV10, in VASP (81 atoms): 962 s on 16 vCPUs (Intel Xeon).", "single points of the free guest in VASP, with no result as it ran out of memory: 651 s on 8 vCPUs (AMD EPYC).", "single points in VASP, with any trials of other spin states, by r²SCAN+rVV10, HSE06+D3(BJ) (1 atoms): 685 s on 8 vCPUs (AMD EPYC).", "single points in VASP, with any trials of other spin states, by r²SCAN+rVV10 (1 atoms): 141 s on 8 vCPUs (AMD EPYC)."]}